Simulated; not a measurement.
{"material": "amorphous Zr₁O₁.₄₅N₀.₃₆ on monolayer MoTe₂", "family": "amorphous insulators on monolayer channels", "design": {"channel": "MoTe2", "host": "Zr", "guest": null, "share": 0.5, "nitrogen": 0.2}, "what": "one periodic stack of amorphous Zr₁O₁.₄₅N₀.₃₆ and monolayer MoTe₂, with two interfaces", "formula": "Mo12Zr49H8N18O75Te24", "method": "A stack is periodic, with one perfect trigonal prismatic sheet of 12 formula units between the two faces of a film of the insulator. The film was melted and quenched alone by the learned potential PET-MAD, with every mass set to 25 u, and four hydrogens on each face, which extra anions balance (two H₂O in an oxide). Restraints kept it within 21 Å, the anions apart, and each hydrogen on an anion near its face. That potential, with D3's dispersion, laid the sheet on the film and set the stack's height. Then r²SCAN+rVV10 relaxed its atoms for up to about eight steps at Γ, and r²SCAN at one other k-point lined up the sheet and the film's middle by the potentials at their atoms. The insulator's edges are medians over 6 cells of the glass alone, which PET-MAD quenched and r²SCAN relaxed. They are from PBE0 with 1/ε∞ of exact exchange, in one snapshot of PET-MAD's zero-point and 300 K vibrations. The sheet is cut from the 2H crystal, as r²SCAN+rVV10 relaxes that. Its edges are the free sheet's in HSE06, each moved as spin–orbit coupling moves r²SCAN's. The code is our DFT code, but for the crystal, the spin–orbit shifts and the glass's ε∞, which are VASP's.", "check_against_measurements": {"summary": "This method failed its check, against 20 barriers for holes by photoemission on MoS₂ and WS₂ of one or more layers. A change of insulator was 1.31 eV off (root mean square), where 0.5 was allowed and predicting no change gives 1.28. The values were 1.0 eV off, and the worst, one each of TiO₂ and ZnO, 2.5 eV. Three changes of channel on silica were 0.95 eV off, against 0.57. Six conduction edges by internal photoemission were from 0.4 eV too low to 1.4 eV too high. These figures are from before hydrogen was tethered to the anions in the melt. The channel's gap, which the barrier for electrons subtracts, is unchecked, as are the density, the permittivity and the bonds.", "properties": {}}, "caveats": ["The barriers rest on the dipoles of the film's faces, which the potential and the assumed amount of hydrogen set, and the standard errors leave that out. The potential feels no long-range field, and nothing keeps a film unpolarised. So a stack's barriers are for the film's middle, between faces whose own can differ by 2 eV. An insulator that is grown on a sheet may meet it quite differently, and its screening of the sheet's gap isn't included.", "A stack has a gap if r²SCAN gives it over 0.3 eV at its one k-point. The others are averaged in, and the mean is unsound if they are the majority.", "By our own rule, a cell is partly crystallised if its cations' strongest Bragg peak is over half a perfect crystal's. Glassy ones have 0.15 to 0.4 of it, and some lie between.", "The hybrid's gaps of these glasses can miss those of real films by about 2 eV either way. Silica's is 9.9 eV against a measured 8.9 (Afanas'ev and Stesmans, 2000).", "The quick quench leaves defects in some films, such as molecules of water, or silicon with under four anions."], "this_stack": {"electron_barrier_ev": 1.091, "hole_barrier_ev": 1.674, "r2scan_gap_at_one_k_point_ev": 1.486}, "mean_of_all_stacks": {"electron_barrier_ev": 1.17, "hole_barrier_ev": 1.595, "percent_with_a_gap": 100.0}, "partly_crystallised": false, "strongest_bragg_peak_of_the_cations": 0.215, "closest_pair_across_without_hydrogen": {"atoms": "Te–O", "angstrom": 2.92}, "hydrogens_on_no_anion": 0, "oxygens_with_two_or_more_hydrogens": 0, "quench_ps": 13.8, "structure_from_learned_potential": {"lattice_angstrom": [[12.271, 0.0, 0.0], [-6.135, 10.627, 0.0], [0.0, 0.0, 25.341]], "sites_fractional": [["Mo", 0.1925, 0.6621, 0.063], ["Te", 0.8582, 0.3279, 0.993], ["Te", 0.8573, 0.3287, 0.1351], ["Mo", 0.3575, 0.9955, 0.0646], ["Te", 0.0245, 0.6616, 0.9922], ["Te", 0.0277, 0.662, 0.1333], ["Mo", 0.1904, 0.1615, 0.065], ["Te", 0.8564, 0.8269, 0.9931], ["Te", 0.8595, 0.8287, 0.1346], ["Mo", 0.3578, 0.4956, 0.0654], ["Te", 0.025, 0.1621, 0.9934], ["Te", 0.0233, 0.1594, 0.1359], ["Mo", 0.5243, 0.8291, 0.0643], ["Te", 0.1912, 0.4935, 0.9937], ["Te", 0.19, 0.496, 0.1355], ["Mo", 0.5233, 0.3272, 0.0658], ["Te", 0.1912, 0.9958, 0.9935], ["Te", 0.1895, 0.9937, 0.1355], ["Mo", 0.6911, 0.6631, 0.0653], ["Te", 0.3576, 0.3286, 0.9947], ["Te", 0.3565, 0.3281, 0.1362], ["Mo", 0.8588, 0.995, 0.0636], ["Te", 0.5238, 0.6615, 0.9942], ["Te", 0.5246, 0.6633, 0.1364], ["Mo", 0.691, 0.163, 0.064], ["Te", 0.3587, 0.8301, 0.9931], ["Te", 0.3571, 0.8283, 0.1352], ["Mo", 0.859, 0.4951, 0.0637], ["Te", 0.5236, 0.1625, 0.9939], ["Te", 0.5241, 0.1605, 0.1359], ["Mo", 0.0243, 0.8278, 0.0635], ["Te", 0.6876, 0.4948, 0.9958], ["Te", 0.6933, 0.4955, 0.1354], ["Mo", 0.0238, 0.3276, 0.0648], ["Te", 0.6909, 0.9955, 0.9932], ["Te", 0.6934, 0.9968, 0.1336], ["Zr", 0.8014, 0.4841, 0.4039], ["O", 0.2765, 0.3492, 0.5344], ["Zr", 0.9802, 0.0648, 0.2857], ["Zr", 0.3239, 0.3214, 0.6094], ["Zr", 0.0245, 0.4366, 0.4288], ["Zr", 0.4684, 0.1779, 0.4138], ["O", 0.9909, 0.3853, 0.6911], ["O", 0.3975, 0.5799, 0.4379], ["O", 0.1614, 0.4602, 0.4821], ["O", 0.9997, 0.2301, 0.2663], ["O", 0.9363, 0.7107, 0.805], ["Zr", 0.3036, 0.8892, 0.4515], ["N", 0.915, 0.3393, 0.3654], ["Zr", 0.0688, 0.7276, 0.7486], ["N", 0.6845, 0.5884, 0.8032], ["O", 0.038, 0.5618, 0.2798], ["O", 0.5948, 0.2874, 0.605], ["O", 0.9201, 0.1524, 0.8535], ["O", 0.9702, 0.3614, 0.5865], ["O", 0.2576, 0.8093, 0.308], ["O", 0.6504, 0.5138, 0.4031], ["Zr", 0.7228, 0.2356, 0.3318], ["O", 0.9505, 0.5352, 0.7662], ["O", 0.8422, 0.3382, 0.2658], ["Zr", 0.4782, 0.2001, 0.5404], ["N", 0.6949, 0.7039, 0.3394], ["Zr", 0.5896, 0.4941, 0.3286], ["O", 0.0627, 0.1254, 0.4226], ["O", 0.3916, 0.0612, 0.485], ["O", 0.9644, 0.9482, 0.7724], ["O", 0.4656, 0.2929, 0.3508], ["O", 0.9031, 0.8931, 0.4272], ["Zr", 0.9712, 0.1854, 0.6007], ["Zr", 0.843, 0.4376, 0.703], ["N", 0.1457, 0.2769, 0.6406], ["N", 0.7624, 0.1084, 0.6038], ["Zr", 0.0245, 0.3907, 0.2981], ["Zr", 0.7544, 0.2158, 0.4571], ["Zr", 0.3607, 0.8863, 0.7526], ["O", 0.8517, 0.6514, 0.4482], ["O", 0.4102, 0.4731, 0.3391], ["Zr", 0.6278, 0.6994, 0.5592], ["O", 0.0128, 0.893, 0.617], ["O", 0.6921, 0.8622, 0.4104], ["O", 0.8258, 0.4761, 0.8853], ["O", 0.5663, 0.1058, 0.2967], ["Zr", 0.8767, 0.048, 0.7918], ["Zr", 0.5877, 0.8178, 0.7601], ["O", 0.2514, 0.6561, 0.5886], ["O", 0.4593, 0.862, 0.4976], ["N", 0.0201, 0.1193, 0.5365], ["O", 0.1912, 0.7313, 0.498], ["O", 0.7321, 0.2527, 0.6772], ["Zr", 0.7076, 0.9462, 0.6551], ["Zr", 0.5503, 0.4861, 0.747], ["N", 0.5197, 0.8756, 0.6959], ["O", 0.719, 0.4084, 0.3267], ["O", 0.5124, 0.4613, 0.5675], ["O", 0.0126, 0.5956, 0.4184], ["O", 0.9052, 0.022, 0.6448], ["O", 0.9257, 0.6864, 0.2331], ["Zr", 0.8483, 0.5125, 0.2661], ["N", 0.7172, 0.5097, 0.7056], ["O", 0.0091, 0.905, 0.3249], ["O", 0.4224, 0.7699, 0.7956], ["Zr", 0.8545, 0.7558, 0.2846], ["N", 0.6616, 0.2745, 0.4075], ["O", 0.4582, 0.994, 0.5939], ["O", 0.2383, 0.5282, 0.6797], ["O", 0.9442, 0.2378, 0.4576], ["O", 0.6969, 0.5543, 0.2635], ["O", 0.9057, 0.6285, 0.337], ["O", 0.739, 0.864, 0.811], ["O", 0.2098, 0.8851, 0.7792], ["O", 0.4636, 0.4078, 0.6695], ["O", 0.6154, 0.6304, 0.484], ["N", 0.2487, 0.517, 0.2829], ["O", 0.8003, 0.8347, 0.5319], ["Zr", 0.3423, 0.0525, 0.6563], ["Zr", 0.4374, 0.4602, 0.4884], ["O", 0.3305, 0.7392, 0.4223], ["O", 0.9658, 0.7028, 0.5551], ["N", 0.3371, 0.1678, 0.5934], ["O", 0.7316, 0.3282, 0.7747], ["Zr", 0.7648, 0.2822, 0.5943], ["N", 0.5694, 0.8946, 0.2583], ["O", 0.4537, 0.3229, 0.7817], ["Zr", 0.0858, 0.9719, 0.3963], ["Zr", 0.3128, 0.6463, 0.4968], ["Zr", 0.3939, 0.8225, 0.6291], ["O", 0.8637, 0.4102, 0.4684], ["N", 0.8236, 0.8978, 0.2598], ["Zr", 0.7345, 0.7151, 0.4224], ["O", 0.0222, 0.6202, 0.667], ["N", 0.4491, 0.99, 0.3948], ["Zr", 0.296, 0.2738, 0.3623], ["N", 0.6548, 0.1904, 0.5266], ["Zr", 0.3537, 0.6102, 0.3628], ["O", 0.2057, 0.0702, 0.6923], ["O", 0.7362, 0.0512, 0.7476], ["Zr", 0.8605, 0.0402, 0.4256], ["O", 0.1433, 0.8339, 0.4038], ["O", 0.1561, 0.5433, 0.3669], ["Zr", 0.0242, 0.9905, 0.6934], ["Zr", 0.6313, 0.4588, 0.6296], ["O", 0.7303, 0.8225, 0.7082], ["O", 0.1585, 0.1586, 0.3166], ["O", 0.732, 0.6516, 0.6104], ["Zr", 0.1028, 0.5231, 0.6307], ["Zr", 0.6134, 0.0018, 0.5486], ["Zr", 0.4433, 0.9233, 0.3138], ["Zr", 0.3097, 0.5959, 0.7534], ["Zr", 0.6429, 0.1571, 0.744], ["O", 0.7111, 0.0858, 0.3902], ["O", 0.2858, 0.3364, 0.4343], ["Zr", 0.1254, 0.2634, 0.4819], ["O", 0.4909, 0.6228, 0.7449], ["Zr", 0.8162, 0.761, 0.7702], ["O", 0.4326, 0.6129, 0.5379], ["O", 0.0885, 0.9113, 0.4869], ["Zr", 0.0237, 0.7212, 0.4813], ["Zr", 0.8011, 0.5154, 0.8133], ["Zr", 0.9141, 0.6927, 0.6293], ["O", 0.7156, 0.0222, 0.4816], ["O", 0.2739, 0.1073, 0.3989], ["O", 0.2145, 0.4233, 0.7768], ["O", 0.0066, 0.1496, 0.7349], ["N", 0.494, 0.7953, 0.3481], ["O", 0.8198, 0.4734, 0.6186], ["O", 0.2137, 0.6878, 0.7489], ["Zr", 0.6913, 0.8683, 0.3205], ["Zr", 0.1101, 0.3289, 0.7133], ["Zr", 0.5464, 0.8984, 0.4229], ["O", 0.8637, 0.0345, 0.3457], ["O", 0.9555, 0.7878, 0.7054], ["N", 0.5972, 0.8411, 0.5936], ["N", 0.2843, 0.8677, 0.6722], ["Zr", 0.102, 0.6802, 0.3446], ["O", 0.4811, 0.3075, 0.4782], ["O", 0.4661, 0.0953, 0.7161], ["O", 0.519, 0.0257, 0.8024], ["Zr", 0.9816, 0.9351, 0.5438], ["H", 0.6168, 0.9569, 0.2289], ["H", 0.5272, 0.8076, 0.241], ["H", 0.2421, 0.5829, 0.2605], ["H", 0.2945, 0.4852, 0.2596], ["H", 0.79, 0.4883, 0.917], ["H", 0.9605, 0.1991, 0.8852], ["H", 0.3954, 0.2402, 0.7688], ["H", 0.5328, 0.0001, 0.8364]]}, "structure_after_r2scan": {"lattice_angstrom": [[12.271, 0.0, 0.0], [-6.135, 10.627, 0.0], [0.0, 0.0, 25.341]], "sites_fractional": [["Mo", 0.2255, 0.652, 0.0715], ["Te", 0.8929, 0.3077, 0.9982], ["Te", 0.8933, 0.3058, 0.1445], ["Mo", 0.403, 0.975, 0.073], ["Te", 0.0588, 0.6407, 0.9984], ["Te", 0.0611, 0.6412, 0.1452], ["Mo", 0.226, 0.1524, 0.0734], ["Te", 0.8904, 0.8055, 0.9988], ["Te", 0.8939, 0.8125, 0.1448], ["Mo", 0.4041, 0.4749, 0.0736], ["Te", 0.062, 0.1417, 0.9985], ["Te", 0.057, 0.1391, 0.1457], ["Mo", 0.5476, 0.7965, 0.0723], ["Te", 0.227, 0.4741, 0.0057], ["Te", 0.2233, 0.4732, 0.1383], ["Mo", 0.5475, 0.2962, 0.0751], ["Te", 0.2248, 0.9743, 0.0065], ["Te", 0.2237, 0.9726, 0.1398], ["Mo", 0.7254, 0.6547, 0.0742], ["Te", 0.394, 0.3083, 0.001], ["Te", 0.3913, 0.3081, 0.1475], ["Mo", 0.9042, 0.9754, 0.0706], ["Te", 0.5592, 0.6406, 0.0], ["Te", 0.5585, 0.643, 0.1472], ["Mo", 0.7255, 0.1529, 0.0714], ["Te", 0.3929, 0.8094, 0.9993], ["Te", 0.3909, 0.8064, 0.1452], ["Mo", 0.9065, 0.474, 0.0722], ["Te", 0.5573, 0.143, 1.0], ["Te", 0.5602, 0.1396, 0.1465], ["Mo", 0.0461, 0.7947, 0.0723], ["Te", 0.7245, 0.475, 0.0104], ["Te", 0.7312, 0.4765, 0.1405], ["Mo", 0.0476, 0.2948, 0.0716], ["Te", 0.7246, 0.9743, 0.0046], ["Te", 0.7279, 0.9757, 0.137], ["Zr", 0.8088, 0.5042, 0.4051], ["O", 0.269, 0.345, 0.5292], ["Zr", 0.9929, 0.0919, 0.2879], ["Zr", 0.3018, 0.3069, 0.6047], ["Zr", 0.0199, 0.4435, 0.4297], ["Zr", 0.4675, 0.1878, 0.4029], ["O", 0.9638, 0.3766, 0.6839], ["O", 0.4009, 0.6015, 0.4379], ["O", 0.1591, 0.4695, 0.4835], ["O", 0.9829, 0.2414, 0.2691], ["O", 0.9122, 0.7057, 0.7998], ["Zr", 0.3075, 0.9008, 0.4529], ["N", 0.9052, 0.3581, 0.3666], ["Zr", 0.0472, 0.7199, 0.7451], ["N", 0.6595, 0.5843, 0.7998], ["O", 0.0462, 0.5798, 0.2849], ["O", 0.5673, 0.2685, 0.6083], ["O", 0.9019, 0.156, 0.8408], ["O", 0.9485, 0.3584, 0.5809], ["O", 0.2666, 0.8146, 0.3096], ["O", 0.6617, 0.5375, 0.4045], ["Zr", 0.7227, 0.2607, 0.3296], ["O", 0.9288, 0.5272, 0.766], ["O", 0.8419, 0.3603, 0.2653], ["Zr", 0.469, 0.2236, 0.5341], ["N", 0.7176, 0.7315, 0.3451], ["Zr", 0.604, 0.523, 0.3291], ["O", 0.0685, 0.1435, 0.4192], ["O", 0.3841, 0.0792, 0.4789], ["O", 0.9442, 0.942, 0.7628], ["O", 0.4748, 0.3204, 0.3459], ["O", 0.9155, 0.9173, 0.4407], ["Zr", 0.9509, 0.1823, 0.5941], ["Zr", 0.8215, 0.4294, 0.7036], ["N", 0.1227, 0.268, 0.6336], ["N", 0.7426, 0.107, 0.6032], ["Zr", 0.0257, 0.4077, 0.3001], ["Zr", 0.7476, 0.2299, 0.4563], ["Zr", 0.3384, 0.8772, 0.7483], ["O", 0.8607, 0.6701, 0.4552], ["O", 0.4251, 0.5043, 0.3393], ["Zr", 0.6135, 0.7033, 0.5576], ["O", 0.979, 0.8691, 0.6043], ["O", 0.7036, 0.8801, 0.4133], ["O", 0.7964, 0.4712, 0.884], ["O", 0.5429, 0.1333, 0.31], ["Zr", 0.8556, 0.0401, 0.7824], ["Zr", 0.5625, 0.8041, 0.7561], ["O", 0.2375, 0.6445, 0.5847], ["O", 0.4574, 0.8633, 0.4915], ["N", 0.0002, 0.1211, 0.5274], ["O", 0.2066, 0.7503, 0.5026], ["O", 0.7097, 0.2451, 0.6783], ["Zr", 0.6898, 0.9455, 0.6534], ["Zr", 0.5262, 0.4766, 0.7446], ["N", 0.4944, 0.8599, 0.6925], ["O", 0.7264, 0.4351, 0.3275], ["O", 0.493, 0.4134, 0.5587], ["O", 0.0212, 0.6096, 0.4248], ["O", 0.8834, 0.0083, 0.6312], ["O", 0.9534, 0.7185, 0.2402], ["Zr", 0.8618, 0.5409, 0.2681], ["N", 0.6941, 0.503, 0.7043], ["O", 0.0244, 0.9401, 0.332], ["O", 0.4008, 0.761, 0.7916], ["Zr", 0.8741, 0.7835, 0.2906], ["N", 0.6606, 0.2919, 0.4063], ["O", 0.4366, 0.9813, 0.5902], ["O", 0.2078, 0.5214, 0.6757], ["O", 0.9415, 0.2514, 0.4556], ["O", 0.7177, 0.5912, 0.2655], ["O", 0.9214, 0.6496, 0.3432], ["O", 0.7198, 0.8571, 0.8038], ["O", 0.1879, 0.879, 0.7737], ["O", 0.4408, 0.4027, 0.6645], ["O", 0.6061, 0.6242, 0.4849], ["N", 0.2515, 0.5337, 0.2822], ["O", 0.7744, 0.8316, 0.5223], ["Zr", 0.3296, 0.0418, 0.6476], ["Zr", 0.4309, 0.4611, 0.4822], ["O", 0.2939, 0.7298, 0.4146], ["O", 0.9768, 0.6541, 0.5617], ["N", 0.3165, 0.1568, 0.5853], ["O", 0.7099, 0.3236, 0.774], ["Zr", 0.7434, 0.2779, 0.5944], ["N", 0.601, 0.9501, 0.2641], ["O", 0.4387, 0.3115, 0.7785], ["Zr", 0.0939, 0.9849, 0.4034], ["Zr", 0.3081, 0.6501, 0.4955], ["Zr", 0.375, 0.8099, 0.6257], ["O", 0.8595, 0.4214, 0.4694], ["N", 0.8384, 0.9193, 0.2635], ["Zr", 0.7415, 0.7319, 0.4311], ["O", 0.9978, 0.6101, 0.6676], ["N", 0.4492, 0.9955, 0.3964], ["Zr", 0.305, 0.3009, 0.3549], ["N", 0.6397, 0.1975, 0.525], ["Zr", 0.3561, 0.6292, 0.3617], ["O", 0.1803, 0.0513, 0.6797], ["O", 0.7082, 0.0394, 0.7408], ["Zr", 0.8659, 0.0585, 0.4291], ["O", 0.1518, 0.8509, 0.4053], ["O", 0.1483, 0.5311, 0.3673], ["Zr", 0.0006, 0.9778, 0.6829], ["Zr", 0.6089, 0.4455, 0.628], ["O", 0.712, 0.817, 0.7016], ["O", 0.1813, 0.2106, 0.301], ["O", 0.7096, 0.636, 0.6025], ["Zr", 0.0767, 0.5222, 0.6236], ["Zr", 0.5969, 0.0049, 0.5469], ["Zr", 0.4472, 0.9417, 0.3155], ["Zr", 0.2837, 0.5847, 0.7486], ["Zr", 0.6183, 0.1513, 0.7435], ["O", 0.7108, 0.0985, 0.3896], ["O", 0.2797, 0.3601, 0.4271], ["Zr", 0.1251, 0.2768, 0.4776], ["O", 0.4647, 0.6107, 0.7398], ["Zr", 0.7944, 0.7532, 0.7633], ["O", 0.4229, 0.6022, 0.539], ["O", 0.087, 0.9064, 0.4942], ["Zr", 0.0289, 0.7189, 0.4904], ["Zr", 0.7777, 0.5117, 0.8122], ["Zr", 0.8948, 0.6805, 0.6242], ["O", 0.7118, 0.0391, 0.4824], ["O", 0.2733, 0.1284, 0.3889], ["O", 0.1897, 0.4098, 0.7699], ["O", 0.9748, 0.1374, 0.7218], ["N", 0.5035, 0.8147, 0.349], ["O", 0.7937, 0.4632, 0.619], ["O", 0.1905, 0.6797, 0.7477], ["Zr", 0.7076, 0.8926, 0.324], ["Zr", 0.0843, 0.3219, 0.7059], ["Zr", 0.5597, 0.9206, 0.4216], ["O", 0.8752, 0.0544, 0.3497], ["O", 0.9352, 0.779, 0.6982], ["N", 0.5802, 0.844, 0.5906], ["N", 0.2632, 0.8558, 0.6673], ["Zr", 0.1181, 0.6932, 0.3522], ["O", 0.4691, 0.3168, 0.4641], ["O", 0.4443, 0.0825, 0.7114], ["O", 0.4924, 0.0154, 0.7999], ["Zr", 0.9588, 0.9386, 0.5336], ["H", 0.6526, 0.0244, 0.2398], ["H", 0.5677, 0.874, 0.2395], ["H", 0.2443, 0.5969, 0.2582], ["H", 0.2959, 0.499, 0.2597], ["H", 0.7642, 0.4784, 0.9179], ["H", 0.9512, 0.2124, 0.8684], ["H", 0.374, 0.226, 0.7719], ["H", 0.5031, 0.9839, 0.8331]]}, "definitions": "The barrier for holes is the channel's valence edge less the insulator's, and that for electrons is the insulator's conduction edge less the channel's. By our own rule, the glass's valence edge passes over one filled level for every 20 anions, which in oxides usually puts it 0.2 to 0.7 eV under the highest, and with nitrogen can put it further. Its conduction edge passes over up to as many empty levels that are spread over fewer than ten atoms.", "run_times": ["r²SCAN and HSE06 on the channel in our DFT code, 2 runs (3 to 12 atoms): 17 to 235 s each on 16 vCPUs (AMD EPYC, Intel Xeon).", "melt, quench and vibrations of the glass with PET-MAD, 6 runs (101 atoms): 2,112 to 2,162 s each on 4 vCPUs (AMD EPYC).", "r²SCAN relaxation of the glass in our DFT code, 6 runs (101 atoms): 88 to 740 s each on 16 vCPUs (AMD EPYC).", "levels of the glass in our DFT code, once with HSE06 and twice with dielectric-dependent PBE0, 6 runs (101 atoms): 194 to 850 s each on 16 vCPUs (AMD EPYC, Intel Xeon).", "melt and quench of the film with PET-MAD, 16 runs (150 atoms): 984 to 2,582 s each on 4 vCPUs (AMD EPYC, Intel Xeon).", "relaxation of the sheet on the film with PET-MAD and D3, 16 runs (186 atoms): 273 to 672 s each on 4 vCPUs (AMD EPYC, Intel Xeon).", "r²SCAN+rVV10 relaxation of the stack in our DFT code, 16 runs (186 atoms): 106 to 257 s each on 16 vCPUs (AMD EPYC, Intel Xeon)."]}